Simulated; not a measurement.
{"conductor": "IrAl (CsCl type)", "boundary": "Σ11 (332)[1-10] symmetric tilt boundary", "disorientation_deg": 50.5, "series": ["The resistance of grain boundaries in IrAl (CsCl type): symmetric tilt about [1-10]", "The resistance of grain boundaries in IrAl (CsCl type): the misorientation of the (113) twin, on other planes through [1-10]", "The resistance of the Σ11 (332)[1-10] symmetric tilt boundary in cubic conductors"], "method": "Landauer transmission at zero bias between two semi-infinite perfect crystals, from plane-wave PAW DFT in our DFT code, in r²SCAN, PBEsol, LAK (the meta-GGA of Lebeda, Aschebrock and Kümmel) and PBEsol+SOC (with spin–orbit coupling), all on one structure. The junction's potential comes from a slab of 160 atoms, with about 15 Å or more of each crystal, k-points that span 38 Å or more, a Gaussian smearing of 0.1 eV and no search for lower electronic states. The program then solved that slab again with Fermi–Dirac occupations at 300 K, on k-points that it chose for an error of 1% in the resistance (162 inequivalent ones in r²SCAN, where the table of runs counts the first run's). Each crystal's potential comes from a bulk run of its own. The plane waves fade out smoothly around 570 eV in r²SCAN, 330 eV in PBEsol, 570 eV in LAK and 330 eV in PBEsol+SOC. The conductance per area, G, is averaged over the electrons' energies at 300 K, with the atoms at rest, and is summed over 1,250 inequivalent k-points in r²SCAN, which the program refined. With G₁ and G₂ the perfect crystals' ballistic conductances, the specific resistance is 1/G − (1/G₁ + 1/G₂)/2, a formula that takes the arriving electrons' directions to be randomised. 1 fΩ m² is 10⁻¹⁵ Ω m².", "structure_found_by": "The clean boundary is flat, ordered and at 0 K. 2,539 trials on interatomic potentials, ranked by the learned potential PET-MAD, proposed its forms, at the crystal's own composition. r²SCAN relaxed the best in a periodic bicrystal, whose boundaries are about 14 Å apart, and this is the lowest that ended soundly, or the simplest that ties with it. It was then set between two perfect crystals at r²SCAN's lattice, which were held at the offset of that bicrystal's grains, and r²SCAN relaxed the 21 Å between them again, in a slab with about 7 Å or more of each.", "tests": "On 15 ordered grain boundaries in 11 conductors, 25 Å of each crystal in the slab changed the resistance by at most 0.5%. Relaxing a region about 10 Å thicker around each of those boundaries changed its resistance by at most 2%. As a second code, SIESTA with TBtrans repeated 200 of our smaller ordered boundaries in PBEsol, on the same structures and by the same formula. Of those, 95 had a guest, and 183 were drawn at random. It gave no result on 2 more. Our DFT code's whole resistance differed from SIESTA's by a median 1.3%, and by at most 20%.", "lab_check": "We found no usable measurement of the resistance of a boundary or fault in such a compound. On elemental metals' clean boundaries this method missed its lab check, as in earlier studies, since real polycrystals resisted up to several times as much.", "doubts": ["Some of these results are doubtful; see the notes after them."], "results": {"r²SCAN": {"specific_resistance_fOhm_m2": 13.0, "conductance_per_fOhm_m2": 0.06162, "perfect_crystal's_ballistic_conductance_per_fOhm_m2": 0.31, "percent_of_channels_reflected": 80.1, "program's_estimate_of_the_k_sum's_error_in_the_conductance_percent": 0.8}, "PBEsol": {"specific_resistance_fOhm_m2": 11.5, "conductance_per_fOhm_m2": 0.06874, "perfect_crystal's_ballistic_conductance_per_fOhm_m2": 0.325, "percent_of_channels_reflected": 78.9, "program's_estimate_of_the_k_sum's_error_in_the_conductance_percent": 0.7}, "LAK": {"specific_resistance_fOhm_m2": 16.4, "conductance_per_fOhm_m2": 0.05019, "perfect_crystal's_ballistic_conductance_per_fOhm_m2": 0.282, "percent_of_channels_reflected": 82.2, "program's_estimate_of_the_k_sum's_error_in_the_conductance_percent": 0.8}, "PBEsol+SOC": {"specific_resistance_fOhm_m2": 12.1, "conductance_per_fOhm_m2": 0.06509, "perfect_crystal's_ballistic_conductance_per_fOhm_m2": 0.306, "percent_of_channels_reflected": 78.8, "program's_estimate_of_the_k_sum's_error_in_the_conductance_percent": 0.9}}, "range_across_methods_as_percent_of_their_mean": 37.1, "resistivity_that_one_such_boundary_across_a_line_every_10_nm_would_add_uOhm_cm": {"r²SCAN": 130, "PBEsol": 115, "LAK": 164, "PBEsol+SOC": 121}, "copper_calculated_likewise": {"boundary": "Σ5 (210)[001] symmetric tilt boundary", "specific_resistance_fOhm_m2": {"r²SCAN": 0.142, "PBEsol": 0.14, "LAK": 0.146}, "this_boundary's_over_that": {"r²SCAN": 92, "PBEsol": 82, "LAK": 110}}, "the_boundary": {"about": "In r²SCAN, for the clean boundary in the periodic bicrystal. A bond joins unlike atoms within 3.24 Å. An atom is disturbed if its neighbours lie, as a root mean square, over a tenth of the shortest bond from their places in either grain.", "lattice_constants_A": [2.994, 2.994, 2.994], "energy_J_m2": 1.364, "excess_volume_A3_per_A2": 0.6, "repeat's_area_A2": 42.0, "the_boundary's_plane_is": "a glide plane", "disturbed_atoms_per_nm2": 38.1, "net_bonds_missing_per_nm2": 19.0, "shortest_distances_A": {"bicrystal": {"Al–Al": 2.93, "Al–Ir": 2.48, "Ir–Ir": 2.74}, "bulk": {"Al–Al": 2.99, "Al–Ir": 2.59, "Ir–Ir": 2.99}}}, "its_electrons": {"method": "r²SCAN", "percent_reflected_at_0.15_eV_below_the_Fermi_level_at_it_and_0.15_eV_above": [78, 80, 81], "least_and_most_Bader_charge_e": {"between_the_crystals": {"Al": [2.12, 2.33], "Ir": [-2.57, -2.06]}, "in_the_lower_crystal": {"Al": 2.33, "Ir": -2.33}}}, "structure": {"repeat_in_the_plane_A": [[4.2336, 0.0, 0.0], [0.0, 9.9287, 0.0]], "lower_crystal": {"fills_the_heights_below_A": 3.493, "vectors_A": [[4.2336, 0.0, 0.0], [0.0, 9.9287, 0.0], [-2.1168, 3.6104, 0.6382]], "atoms_A": [["Ir", 0.0, 7.898, 4.45], ["Al", 0.0, 7.446, 7.003]]}, "atoms_between_A": [["Al", 2.117, 9.257, 3.805], ["Ir", 2.117, 4.291, 3.81], ["Al", 0.0, 2.938, 4.444], ["Ir", 0.0, 7.908, 4.446], ["Al", 2.117, 6.555, 5.077], ["Ir", 2.117, 1.584, 5.082], ["Al", 0.0, 0.237, 5.74], ["Ir", 0.0, 5.2, 5.702], ["Al", 2.117, 3.842, 6.354], ["Ir", 2.117, 8.815, 6.354], ["Al", 0.0, 7.468, 7.014], ["Ir", 0.0, 2.493, 6.983], ["Ir", 2.117, 6.102, 7.587], ["Al", 2.117, 1.136, 7.669], ["Al", 0.0, 4.762, 8.256], ["Ir", 0.0, 9.733, 8.274], ["Ir", 2.117, 3.395, 8.868], ["Al", 2.117, 8.373, 8.93], ["Ir", 0.0, 7.024, 9.477], ["Al", 0.0, 2.051, 9.602], ["Al", 2.117, 5.683, 10.139], ["Ir", 2.117, 0.682, 10.198], ["Ir", 0.0, 4.342, 10.727], ["Al", 0.0, 9.224, 10.964], ["Ir", 2.117, 7.874, 11.391], ["Al", 2.117, 2.988, 11.429], ["Ir", 0.0, 1.585, 12.058], ["Ir", 2.117, 5.318, 12.599], ["Al", 0.0, 6.827, 12.694], ["Al", 2.117, 0.175, 12.861], ["Al", 0.0, 3.954, 13.277], ["Ir", 2.117, 2.644, 13.874], ["Ir", 2.117, 7.608, 14.139], ["Al", 0.0, 8.919, 14.736], ["Al", 2.117, 5.139, 15.153], ["Al", 0.0, 1.863, 15.319], ["Ir", 2.117, 0.354, 15.414], ["Ir", 0.0, 6.55, 15.955], ["Al", 2.117, 7.952, 16.584], ["Ir", 2.117, 2.91, 16.622], ["Al", 0.0, 4.26, 17.049], ["Ir", 0.0, 9.306, 17.287], ["Ir", 2.117, 5.646, 17.815], ["Al", 2.117, 0.718, 17.874], ["Al", 0.0, 7.015, 18.412], ["Ir", 0.0, 2.06, 18.536], ["Al", 2.117, 3.409, 19.083], ["Ir", 2.117, 8.359, 19.145], ["Ir", 0.0, 4.769, 19.739], ["Al", 0.0, 9.726, 19.757], ["Al", 2.117, 6.101, 20.344], ["Ir", 2.117, 1.138, 20.426], ["Al", 0.0, 2.504, 20.999], ["Ir", 0.0, 7.457, 21.03], ["Al", 2.117, 8.806, 21.659], ["Ir", 2.117, 3.851, 21.659], ["Al", 0.0, 5.201, 22.273], ["Ir", 0.0, 0.236, 22.311], ["Al", 2.117, 1.59, 22.936], ["Ir", 2.117, 6.548, 22.931], ["Al", 0.0, 7.902, 23.569], ["Ir", 0.0, 2.944, 23.567], ["Al", 2.117, 4.293, 24.208], ["Ir", 2.117, 9.255, 24.203]], "upper_crystal": {"fills_the_heights_above_A": 24.52, "vectors_A": [[-4.2336, 0.0, 0.0], [0.0, -9.9287, 0.0], [2.1168, -3.6104, 0.6382]], "atoms_A": [["Ir", 0.0, 2.031, 18.457], ["Al", 0.0, 2.482, 21.01]]}}, "notes_on_the_results": {"doubts": ["In r²SCAN, PBEsol, LAK and PBEsol+SOC: a crystal's potential in the slab strays from its bulk's by over 0.15 eV somewhere, so the slab may be too short.", "In the transmission's longer slab r²SCAN leaves a force of 0.19 eV/Å on a relaxed atom."]}, "run_times": ["r²SCAN relaxation between two leads, in our DFT code (108 atoms): 15 s on one H200.", "r²SCAN transmission in our DFT code (160 atoms): 686 s on one H200.", "PBEsol transmission in our DFT code (160 atoms): 374 s on one H200.", "LAK transmission in our DFT code (160 atoms): 674 s on one H200.", "PBEsol+SOC transmission in our DFT code (160 atoms): 1,765 s on one H200."]}